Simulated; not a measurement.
{"formula": "YTe2", "space_group": "P4/nmm", "property": "electron–phonon coupling and superconductivity", "method": {"name": "An attempt at harmonic phonons and their coupling to the electrons by linear response in r²SCAN, without spin–orbit coupling", "program": "dft", "known_error": "In our tests, several metals that have been made had an imaginary phonon in PBEsol, and of the 48 that didn't, three had one in r²SCAN."}, "notes": ["The second relaxation and the linear response have no dispersion forces.", "The remaining notes are on the crystal's structure and ground state.", "A real form can lie above another if it is made at high pressure or temperature. DFT can also misrank two forms, as r²SCAN puts rutile above anatase, and hcp Co above bcc."], "structure": {"origin_choice": 2, "cell": {"a": 4.429, "c": 8.847}, "sites": [["Y", "2c", 0.25, 0.25, 0.271], ["Te", "2a", 0.75, 0.25, 0], ["Te", "2c", 0.25, 0.25, 0.6286]], "relaxed_in": "r²SCAN+rVV10", "starting_structure": "a calculated one from the Materials Project"}, "values": {"electron_phonon_coupling_lambda": null, "superconducting_temperature_K": null}, "ground_state": {"method": "r²SCAN+rVV10", "program": "dft", "energy_above_hull_meV_per_atom": 40, "magnetic_order": "none"}, "notes_on_the_results": {"notes": ["No value is given. In r²SCAN it has an imaginary harmonic phonon, of 2.2i meV at q = (0.5, 0, 0) in the reciprocal axes of the cell that is given. The crystal may distort, or be held by its atoms' own motion, or the functional may be wrong. A mode this small can also come from too few k-points. Over the two modes of that frequency, Te has 78% of the atoms' mean square displacement and Y 22%. That displacement is 100% in the plane of a and b. Of the mean square motion between Te and its nearest neighbours (Te and Y), 38% is along the bonds and the rest across them. The interpolated phonons have a larger imaginary one, of 2.8i meV, which may be a real instability or the interpolation's fault. For the linear response, the crystal was first relaxed again in r²SCAN, where its volume is 1.6% larger.", "The remaining notes are on the crystal's structure and ground state.", "Another structure of this formula, one from Alexandria in space group Immm, lies 19 meV per atom below the crystal."]}, "run_times": {"this_property": ["r²SCAN single point, 2 runs (6 atoms): 4 s (75 k-points) and 11 s (486 k-points) on 4 vCPUs (AMD EPYC).", "r²SCAN relaxation (6 atoms, 216 k-points, 5 steps): 11 s on 4 vCPUs (AMD EPYC).", "r²SCAN DFPT electron–phonon coupling with its ground state, Boltzmann resistivity and Eliashberg equations, completed despite an imaginary phonon (6 atoms, 216 k-points, 8-point q-mesh, 4,096-point fine k- and q-mesh): 25 min on 16 vCPUs (AMD EPYC).", "Together these used 6.8 vCPU-hours."]}}